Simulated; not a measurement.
{"formula": "InAsS3", "space_group": "Pnma", "property": "surface energy and band edges", "of": {"face": "(1 0 1)", "termination": "As, with S at 0.54 Å and S at 1.74 Å beneath it as cut"}, "method": {"name": "r²SCAN+rVV10 on a slab, with HSE06 for the band edges that are marked so", "program": "dft", "known_error": "In our tests on ten faces, ionisation energies were on average 0.4 eV off in HSE06 and 0.8 in r²SCAN, and up to 1.1 and 1.7 too low (MgO), and seven faces' affinities 0.3 and 0.4 eV off on average, and up to 0.9 and 1.2; the surface energy is untested."}, "notes": ["The band edges are the crystal's own, and leave out the face's states in the gap.", "Layers, chains or molecules can stay where the learned potential left them, with forces under the limit, so the outer atoms' moves are unsure.", "The cut isn't flat, but goes round some atoms.", "The cut breaks no bond between nearest neighbours.", "The slab is bare and stoichiometric. A learned potential (PET-OMat) chose its cut and starting positions, from which r²SCAN+rVV10 relaxed it, with its middle held. A reconstruction may have been missed.", "The remaining notes are on the crystal's structure and ground state.", "The gap in r²SCAN+rVV10 is typically 20 to 30% too narrow, by our tests."], "structure": {"cell": {"a": 9.501, "b": 3.68, "c": 13.216}, "sites": [["In", "4c", 0.1467, 0.25, 0.0414], ["As", "4c", 0.0479, 0.25, 0.634], ["S", "4c", 0.0011, 0.25, 0.8794], ["S", "4c", 0.1583, 0.25, 0.4807], ["S", "4c", 0.3162, 0.25, 0.2001]], "relaxed_in": "r²SCAN+rVV10", "starting_structure": "a guess, made by putting other elements into another crystal's structure, and relaxing or resizing it with learned potentials", "slab": {"atoms": 60, "thickness_A": 23.1, "surface_cell": {"a": 3.68, "b": 16.28, "gamma": 90.0}}}, "values": {"surface_energy_J_per_m2": 0.29, "ionisation_energy_eV": 5.48, "electron_affinity_eV": 4.38, "ionisation_energy_hse06_eV": 5.74, "electron_affinity_hse06_eV": 4.08, "gap_at_face_eV": 0.53, "empty_surface_states_below_conduction_bottom_eV": 0.58, "tensile_surface_stress_averaged_over_directions_N_per_m": 0.4, "outer_atoms_move_out_from_slab_middle_A": {"As": -0.24}}, "ground_state": {"method": "r²SCAN+rVV10", "program": "dft", "energy_above_hull_meV_per_atom": 43, "magnetic_order": "none"}, "notes_on_the_results": {"notes": ["The remaining notes are on the crystal's structure and ground state.", "An estimate puts this formula's other structure higher. It rests on a stored DFT result in the DFT code's r²SCAN, shifted by a fit to the scale of the DFT code's r²SCAN+rVV10. Only the shift depends on a structure that a learned potential relaxed."]}, "run_times": {"this_property": ["The learned potential PET-OMat, first guess at the structure, which DFT may not use (20 atoms): 12 s on 4 vCPUs (AMD EPYC).", "The learned potential PET-OMat, screening and relaxations of candidate slabs, 3 runs (at most 128 atoms): from 1.9 min (1 face) to 5.9 min (13 faces) on 16 vCPUs (AMD EPYC), summing to 9.8 min.", "r²SCAN+rVV10 relaxation in a fixed cell, 6 runs (cell with vacuum): from 20 s (20 atoms, 10 k-points, 7 steps) to 1.9 min (100 atoms, 6 k-points, 8 steps) on 16 vCPUs (AMD EPYC), summing to 5.2 min.", "r²SCAN+rVV10 single point, 3 runs (20 atoms): from 16 s (36 k-points) to 27 s (18 k-points, cell with vacuum) on 4 vCPUs (AMD EPYC), summing to 62 s.", "r²SCAN+rVV10 single point, 9 runs: from 11 s (20 atoms, 72 k-points) to 77 s (100 atoms, 8 k-points, cell with vacuum) on 16 vCPUs (AMD EPYC), summing to 4.4 min.", "r²SCAN+rVV10 single point with band energies, 3 runs (cell with vacuum): from 40 s (40 atoms, 18 k-points, bands at 21 k-points) to 2.5 min (100 atoms, 8 k-points, bands at 15 k-points) on 16 vCPUs (AMD EPYC), summing to 4.6 min.", "r²SCAN+rVV10 single point with band energies, 2 runs (20 atoms, bands at 1 k-point): 15 s (24 k-points) and 18 s (32 k-points) on 4 vCPUs (AMD EPYC).", "HSE06 single point with band energies (20 atoms, 32 k-points, bands at 4 k-points): 33 s on 32 vCPUs (AMD EPYC).", "HSE06 single point, 3 runs (cell with vacuum): from 24 s (20 atoms, 8 k-points) to 4.3 min (60 atoms, 5 k-points) on 16 vCPUs (AMD EPYC), summing to 6.2 min.", "Together these used 8.5 vCPU-hours.", "These runs were for 3 cuts of its faces together."]}}